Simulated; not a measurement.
{"formula": "Ru4RhGa5", "space_group": "P4/mmm", "property": "Mössbauer parameters", "of": {"nucleus": "99Ru"}, "method": {"name": "r²SCAN", "program": "dft", "known_error": "In our tests its isomer shifts missed 11 measured ones by 0.06 mm/s on average, of a range of 1.9."}, "notes": ["The parameters are for atoms at rest. Velocities are for the γ ray of 89.4 keV. The coupling is eQVzz, for the excited level's tabulated quadrupole moment Q of +231 mb (Stone, IAEA, INDC(NDS)-0833, 2021). A site's number counts its element's sites in the structure's order.", "The hyperfine field rests on the calculated magnetic order, leaves out its orbital and dipolar parts, which can be as large, and isn't given as a value. In our tests on two oxides, with parallel spins, it was 0.9 and 2.9 times the measured one.", "The isomer shift is against Ru metal, from the density at the nucleus by a straight line that is fitted to the measured shifts of 11 sites. Four of those are complex ions, which we calculated in salts of our own choice. We haven't compared this nucleus's calculated couplings with measured ones.", "The gradients are those of the magnetic state, whose order, uneven filling of the orbitals or slight distortion can give a site a gradient or an asymmetry that the structure's symmetry forbids."], "caution": "Some of these results are doubtful; see the notes after them.", "structure": {"cell": {"a": 2.999, "c": 14.985}, "sites": [["Ru", "2g", 0, 0, 0.1997], ["Ru", "2g", 0, 0, 0.4001], ["Rh", "1a", 0, 0, 0], ["Ga", "1d", 0.5, 0.5, 0.5], ["Ga", "2h", 0.5, 0.5, 0.1024], ["Ga", "2h", 0.5, 0.5, 0.3003]], "relaxed_in": "r²SCAN", "starting_structure": "a calculated one from the Alexandria database"}, "values": {"sites": {"Ru1": {"isomer_shift_mm_per_s": -0.59, "quadrupole_coupling_mm_per_s": 0.07, "Vzz_1e21_V_per_m2": 0.87, "asymmetry": 0, "Vzz_axis": "along c", "contact_hyperfine_field_T": null}, "Ru2": {"isomer_shift_mm_per_s": -0.58, "quadrupole_coupling_mm_per_s": -0.02, "contact_hyperfine_field_T": null}}, "mean_isomer_shift_mm_per_s": -0.59}, "ground_state": {"method": "r²SCAN", "program": "dft", "energy_above_hull_meV_per_atom": 8, "magnetic_order": "ferromagnetic", "kind_of_order_is_decided_in_this_method": false}, "notes_on_the_results": {"notes": ["At Ru1, a coarser mesh of k-points changes the quadrupole coupling by 0.01 mm/s.", "At Ru1 the calculation gives a contact hyperfine field of −1.3 T, counted as positive along the crystal's net spin moment.", "At Ru2, a coarser mesh of k-points changes the quadrupole coupling by 0.01 mm/s.", "So its gradient, in 10²¹ V/m², isn't given as a value: Vzz = −0.23 along c and η = 0.", "At Ru2 the calculation gives a contact hyperfine field of −3.2 T, counted as positive along the crystal's net spin moment.", "By Löwdin's projections, Ru1's d orbitals hold 7.55 electrons, and dxy + dx²−y² − (dxz + dyz)/2 − dz² is −0.02, with z along the axis of Vzz; Ru2's d orbitals hold 7.52 electrons, and dxy + dx²−y² − (dxz + dyz)/2 − dz² is 0.00, with z along the axis of Vzz. These counts move charge from anions to cations, so they compare only between sites with like neighbours, and to about 0.03 electron. A positive imbalance makes Vzz more positive, but uneven p orbitals, which aren't counted, often outweigh it.", "The remaining notes are on the crystal's structure and ground state.", "The magnetic order is undecided, since the lowest states are too close to rank with confidence. DFT often gives a metal weak moments that the real one lacks, so this one's may not be real."]}, "run_times": {"this_property": ["r²SCAN single point with electric field gradients, 2 runs (10 atoms, spin-polarised): 62 s (1,350 k-points) and 92 s (2,888 k-points) on 16 vCPUs (AMD EPYC).", "r²SCAN single point (10 atoms, 676 k-points, spin-polarised): 2.0 min on 4 vCPUs (AMD EPYC).", "Together these used 49 vCPU-minutes."]}}